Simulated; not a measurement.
{"property": "hyperfine couplings of a paramagnetic defect, as ESR and ENDOR would see them", "host": "4H-SiC", "formula": "SiC", "defect": "As on a site of Si next to Cl on a site of C", "symbol": "As_Si–Cl_C", "charge": 1, "spin_S": "1/2", "lies_on": "the hexagonal site of C and the hexagonal site of Si", "method": "Every coupling is calculated by DFT, and not measured, in the plane-wave PAW program VASP 6.6.1 (a patched build), with the tensors as in Szász, Hornos, Marsman and Gali (Phys. Rev. B 88, 075202). Each is under its method's name: the screened hybrid HSE06; DD-PBE0, an unscreened hybrid with a share of 1/ε∞ = 0.151 of exact exchange (with ε∞ from r²SCAN in our DFT code); the meta-GGA r²SCAN; or the GGA PBEsol. With less exact exchange a trapped carrier tends to spread further. The cell has 160 sites, on r²SCAN's lattice from our DFT code, with the Γ point alone, a cutoff of 400 eV and the PAW files As_GW, C, Cl_GW and Si_GW. The starting structure and the spin came from an earlier search over sites, shapes and spins, in r²SCAN and HSE06 in our DFT code. HSE06 relaxed it at that spin, aiming at forces under 0.05 eV/Å. Each method was then made self-consistent at that one structure and spin, from HSE06's orbitals. To show the one k-point's error, which is probably smaller in the hybrids, PBEsol was also run on a 2×2×2 Monkhorst–Pack mesh. The contact term includes VASP's perturbative term for the core's polarisation at C, which VASP finds with a GGA's potential in every method. It leaves out the frozen core's polarisation at As, Cl and Si. The calculation is scalar-relativistic, with no spin–orbit coupling, and so has no g shift and no orbital term. It has no vibrations either. Nuclear spins, moments and abundances are from EasySpin's table, after Stone (IAEA INDC(NDS)-0658 and 0650).", "lab_check": "For nuclei other than transition-metal guests' own, the method passed its check against 73 measured couplings of 45 centres: HSE06's median error in a coupling's size was 7%, with 65 within 30%. DD-PBE0's was 7%, r²SCAN's 10% and PBEsol's 19%. HSE06's median error in 16 measured quadrupole couplings' sizes was 8%, and 58 of 71 centres had the point group of their source's model. Signs weren't checked, and many of the measured values were read from abstracts or from others' tables. Another 8 measured centres have no finished calculation.", "known_error": "In tests in HSE06 on a few centres, the largest coupling of the atom with the most spin changed by up to 7% in a cell twice as large (5 centres, in SiC, AlN, Si₃N₄ and HfO₂), by up to 3% with a higher cutoff and finer grids (9 centres), and by under 1% when relaxed further (10). In the first two of those tests, weaker couplings changed by up to 11% and 6%. All of those were at the Γ point. For five more centres in smaller cells of InGaZnO₄, In₂O₃ and ZnO, three of them at a mean-value point, the higher cutoff and finer grids changed none by over 4%. In narrower gaps the spin reaches further, and the errors are larger: for Se⁺ in Si, in PBEsol, 512 sites on a mesh changed the nearest Si's coupling by about 20%, and a weaker one by over a factor of two. Each PAW file was tested on a few small radicals or free ions, against all-electron X2C in PySCF in the same functional, with the coupling's operator by our own code. Each isotope below has VASP's error in a for the worst test with s-like spin, and for the worst with pure p or d spin, whose a comes from polarisation alone, where there was such a test. Those errors are percentages of the all-electron HSE06 value, and a positive one lies on the side away from zero. With p or d spin, much of r²SCAN's and PBEsol's difference from HSE06 in a is this error in the core's treatment, so b and the atoms' spins compare the functionals more fairly. The field gradients weren't tested in that way. Quadrupole couplings of B, Zn, Ga, Ge and In may be somewhat off. Searching 61 defects again, with three times the random moves, found a lower state at 7 of their 183 stable charges (4%).", "definitions": "Couplings are for H = S·A·I, with the state's whole spin S, and include the sign of the isotope's magnetic moment. The isotropic part a is the contact term. The axial part b is half of the dipolar principal value of largest size, so an axial tensor has a + 2b along its axis and a − b across it. At g = 2, 28.0 MHz splits a line by 1 mT. Vzz is the electric field gradient's principal value of largest size, and η is |Vxx − Vyy|/|Vzz|. In the methods other than HSE06, b and Vzz are from the principal values whose axes lie nearest to HSE06's. An atom's spin is the net spin, in electrons, of all the space that is nearer to it than to any other atom, so a vacancy's is shared among its neighbours. The parts by angular momentum are those within its PAW sphere, which misses much of a diffuse orbital and can take in some of a neighbour's. Places are in Å from the defect's middle. They and the axes are in the Cartesian frame of the primitive cell below. A small v is a vacancy.", "structure_in_HSE06": {"in_words": "One As lies 0.81 Å from a 4-fold site of Si, with 3 C at 1.91 Å and 3 Si at 2.51 Å. One Cl lies on a 4-fold site of C, with 3 Si at 2.20 to 2.45 Å and 1 As at 2.76 Å. Those two atoms are 2.76 Å apart.", "atoms_as_element_x_y_z_spin": ["As 0.00 0.00 -1.38 0.00", "Cl 0.00 0.00 1.38 0.02", "C 0.00 1.91 -1.23 0.00", "C 1.65 -0.95 -1.23 0.00", "C -1.65 -0.96 -1.22 0.00", "Si -1.80 -1.05 2.07 0.02", "Si 1.80 -1.05 2.07 0.02", "Si 0.00 2.32 2.16 0.30", "Si 0.00 1.79 -3.15 0.00", "Si -1.55 -0.89 -3.15 0.00", "Si 1.54 -0.89 -3.15 0.00"]}, "spin_on_all_atoms_by_element": {"HSE06": {"As": 0.0, "C": 0.26, "Cl": 0.02, "Si": 0.71}, "DD-PBE0": {"As": 0.0, "C": 0.27, "Cl": 0.02, "Si": 0.71}, "r²SCAN": {"As": 0.0, "C": 0.26, "Cl": 0.02, "Si": 0.71}, "PBEsol": {"As": 0.0, "C": 0.28, "Cl": 0.02, "Si": 0.69}, "PBEsol on the mesh": {"As": 0.0, "C": 0.3, "Cl": 0.02, "Si": 0.67}}, "isotopes": {"³⁵Cl": {"I": "3/2", "γ/2π_MHz/T": 4.177, "Q_barn": -0.0817, "natural_abundance_percent": 75.78, "tests_on_radicals": {"with s-like spin": {"all_electron_a_in_HSE06_MHz": 75.1, "VASP's_error_percent": {"HSE06": 2, "r²SCAN": -10, "PBEsol": 9}}, "with pure p spin": {"all_electron_a_in_HSE06_MHz": -17.0, "VASP's_error_percent": {"HSE06": -28, "r²SCAN": 82, "PBEsol": -97}}, "VASP's_error_in_b_in_HSE06_percent": 0}}, "⁷⁵As": {"I": "3/2", "γ/2π_MHz/T": 7.315, "Q_barn": 0.314, "natural_abundance_percent": 100.0, "tests_on_radicals": {"with s-like spin": {"all_electron_a_in_HSE06_MHz": 1127, "VASP's_error_percent": {"HSE06": 2, "r²SCAN": -3, "PBEsol": 3}}, "with pure p spin": {"all_electron_a_in_HSE06_MHz": -25.0, "VASP's_error_percent": {"HSE06": 43, "r²SCAN": 218, "PBEsol": -30}}, "VASP's_error_in_b_in_HSE06_percent": 1}}, "²⁹Si": {"I": "1/2", "γ/2π_MHz/T": -8.465, "natural_abundance_percent": 4.6832, "tests_on_radicals": {"with s-like spin": {"all_electron_a_in_HSE06_MHz": -416, "VASP's_error_percent": {"HSE06": 1, "r²SCAN": -5, "PBEsol": 2}}, "with pure p spin": {"all_electron_a_in_HSE06_MHz": -145, "VASP's_error_percent": {"HSE06": 3, "r²SCAN": -15, "PBEsol": 8}}, "VASP's_error_in_b_in_HSE06_percent": -1}}, "¹³C": {"I": "1/2", "γ/2π_MHz/T": 10.708, "natural_abundance_percent": 1.07, "tests_on_radicals": {"with s-like spin": {"all_electron_a_in_HSE06_MHz": 288, "VASP's_error_percent": {"HSE06": 1, "r²SCAN": 9, "PBEsol": 5}}, "with pure p spin": {"all_electron_a_in_HSE06_MHz": 83.2, "VASP's_error_percent": {"HSE06": 5, "r²SCAN": 40, "PBEsol": 19}}, "VASP's_error_in_b_in_HSE06_percent": 3}}}, "about_the_shells": "No symmetry was imposed on the runs. The approximate point group has those of the crystal's operations that keep the nearby atoms within 0.07 Å (0.2 Å in a flexible network, if its bonds match), and the main spins and their couplings within 15%, in HSE06 or on a mesh if one was run. Spins and tensors are averaged over it, since the supercell and its k-point often have less symmetry than the defect. Where they split like nuclei by more than that, the group found is too low. A shell is the nuclei of one element that lie about as far from the defect's middle and whose principal values match within about 5% of the largest, by symmetry or by chance. Its values are their mean, and its place, neighbours and axis are those of one of them. Only the defect's own atoms, those with the most spin and the most strongly coupled are given, and none that lies nearly as close to the defect's image in the next cell. The values are for one frozen structure, whose spin can be gathered on fewer atoms than ESR finds. A real centre that hops or tunnels between like distortions shows their average, and one on another of the host's sites may differ.", "approximate_point_group": "Cs", "shells": [{"nucleus": "³⁵Cl", "count": 1, "role": "the defect's own", "place_Å": "0.00 0.00 1.38", "from_the_nearest_atom_with_the_most_spin_Å": 2.45, "neighbours": "3 Si at 2.20 to 2.45 Å", "spin_on_each_atom": {"HSE06": 0.022, "DD-PBE0": 0.022, "r²SCAN": 0.021, "PBEsol": 0.023, "PBEsol on the mesh": 0.022}, "spin_in_its_sphere_in_HSE06": {"s": 0.007, "p": 0.005, "d": 0.003}, "isotropic_a_MHz": {"HSE06": 71.7, "DD-PBE0": 74.2, "r²SCAN": 68.4, "PBEsol": 78.5, "PBEsol on the mesh": 69.4}, "axial_b_MHz": {"HSE06": 2.15, "DD-PBE0": 2.18, "r²SCAN": 2.04, "PBEsol": 2.19, "PBEsol on the mesh": 2.09}, "principal_values_in_HSE06_MHz": [76.0, 69.9, 69.3], "axis_of_b_in_HSE06": "0.00 0.44 0.90", "quadrupole_coupling_eQVzz/h_MHz": {"HSE06": 23.2, "DD-PBE0": 23.0, "r²SCAN": 22.9, "PBEsol": 22.0, "PBEsol on the mesh": 22.7}, "η_in_HSE06": 0.68}, {"nucleus": "⁷⁵As", "count": 1, "role": "the defect's own", "caution": "Some of these results are doubtful; see the notes after them.", "place_Å": "0.00 0.00 -1.38", "from_the_nearest_atom_with_the_most_spin_Å": 4.23, "neighbours": "3 C at 1.91 Å and 3 Si at 2.51 Å", "spin_on_each_atom": {"HSE06": 0.001, "DD-PBE0": 0.001, "r²SCAN": 0.001, "PBEsol": 0.001, "PBEsol on the mesh": 0.001}, "isotropic_a_MHz": {"HSE06": 8.2, "DD-PBE0": 9.34, "r²SCAN": 9.18, "PBEsol": 12.3, "PBEsol on the mesh": 8.1}, "axial_b_MHz": {"HSE06": 0.12, "DD-PBE0": 0.15, "r²SCAN": 0.1, "PBEsol": 0.29, "PBEsol on the mesh": 0.17}, "principal_values_in_HSE06_MHz": [8.43, 8.1, 8.05], "axis_of_b_in_HSE06": "0.00 -0.05 1.00", "quadrupole_coupling_eQVzz/h_MHz": {"HSE06": -211, "DD-PBE0": -203, "r²SCAN": -210, "PBEsol": -182, "PBEsol on the mesh": -193}, "η_in_HSE06": 0.04, "notes_on_the_results": {"caution": ["Between the one k-point and the mesh, PBEsol differs by over a third in this shell's largest hyperfine coupling, so every method is rough there."]}}, {"nucleus": "²⁹Si", "count": 1, "role": "the one with the most spin in HSE06", "place_Å": "0.00 2.32 2.16", "neighbours": "3 C at 1.83 Å and 1 Cl at 2.45 Å", "spin_on_each_atom": {"HSE06": 0.302, "DD-PBE0": 0.284, "r²SCAN": 0.302, "PBEsol": 0.235, "PBEsol on the mesh": 0.243}, "spin_in_its_sphere_in_HSE06": {"s": 0.013, "p": 0.127, "d": 0.013}, "isotropic_a_MHz": {"HSE06": -98.8, "DD-PBE0": -88.6, "r²SCAN": -116, "PBEsol": -72.9, "PBEsol on the mesh": -77.6}, "axial_b_MHz": {"HSE06": -43.2, "DD-PBE0": -41.0, "r²SCAN": -42.2, "PBEsol": -34.7, "PBEsol on the mesh": -35.8}, "principal_values_in_HSE06_MHz": [-185, -55.6, -55.5], "axis_of_b_in_HSE06": "0.00 0.94 0.34"}, {"nucleus": "¹³C", "count": 1, "place_Å": "0.00 1.78 3.91", "from_the_nearest_atom_with_the_most_spin_Å": 1.83, "neighbours": "4 Si at 1.83 to 1.90 Å", "spin_on_each_atom": {"HSE06": 0.028, "DD-PBE0": 0.027, "r²SCAN": 0.026, "PBEsol": 0.026, "PBEsol on the mesh": 0.027}, "spin_in_its_sphere_in_HSE06": {"s": 0.004, "p": 0.001}, "isotropic_a_MHz": {"HSE06": 28.1, "DD-PBE0": 27.5, "r²SCAN": 31.1, "PBEsol": 25.2, "PBEsol on the mesh": 23.0}, "core's_part_of_a_in_HSE06_MHz": 0.48, "axial_b_MHz": {"HSE06": 1.39, "DD-PBE0": 1.31, "r²SCAN": 1.42, "PBEsol": 1.18, "PBEsol on the mesh": 1.35}, "principal_values_in_HSE06_MHz": [30.9, 26.8, 26.6], "axis_of_b_in_HSE06": "0.00 0.97 -0.24"}, {"nucleus": "²⁹Si", "count": 2, "place_Å": "-1.53 4.47 1.97", "from_the_nearest_atom_with_the_most_spin_Å": 2.65, "neighbours": "4 C at 1.88 to 1.90 Å", "spin_on_each_atom": {"HSE06": 0.052, "DD-PBE0": 0.05, "r²SCAN": 0.05, "PBEsol": 0.044, "PBEsol on the mesh": 0.044}, "spin_in_its_sphere_in_HSE06": {"s": 0.003, "p": 0.002, "d": 0.013}, "isotropic_a_MHz": {"DD-PBE0": -26.3, "PBEsol": -27.8, "PBEsol on the mesh": -21.3}, "axial_b_MHz": {"HSE06": -1.18, "DD-PBE0": -1.18, "r²SCAN": -1.06, "PBEsol": -1.17, "PBEsol on the mesh": -1.13}, "principal_values_in_HSE06_MHz": [-28.3, -24.9, -24.6], "axis_of_b_in_HSE06": "0.88 -0.12 0.46"}, {"nucleus": "¹³C", "count": 2, "place_Å": "-3.08 5.33 1.32", "from_the_nearest_atom_with_the_most_spin_Å": 4.39, "neighbours": "4 Si at 1.86 to 1.89 Å", "spin_on_each_atom": {"HSE06": 0.013, "DD-PBE0": 0.013, "r²SCAN": 0.013, "PBEsol": 0.013, "PBEsol on the mesh": 0.014}, "spin_in_its_sphere_in_HSE06": {"s": 0.004, "p": 0.005}, "isotropic_a_MHz": {"HSE06": 24.0, "DD-PBE0": 24.2, "r²SCAN": 23.8, "PBEsol": 24.4, "PBEsol on the mesh": 20.7}, "core's_part_of_a_in_HSE06_MHz": -0.46, "axial_b_MHz": {"HSE06": 1.06, "DD-PBE0": 1.02, "r²SCAN": 1.06, "PBEsol": 0.9, "PBEsol on the mesh": 1.1}, "principal_values_in_HSE06_MHz": [26.1, 23.0, 22.9], "axis_of_b_in_HSE06": "0.67 -0.41 0.61"}, {"nucleus": "¹³C", "count": 1, "place_Å": "0.00 3.56 6.38", "from_the_nearest_atom_with_the_most_spin_Å": 4.4, "neighbours": "4 Si at 1.88 to 1.89 Å", "spin_on_each_atom": {"HSE06": 0.015, "DD-PBE0": 0.014, "r²SCAN": 0.015, "PBEsol": 0.013, "PBEsol on the mesh": 0.015}, "spin_in_its_sphere_in_HSE06": {"s": 0.003, "p": 0.007}, "isotropic_a_MHz": {"HSE06": 23.2, "DD-PBE0": 22.6, "r²SCAN": 23.1, "PBEsol": 21.0, "PBEsol on the mesh": 20.1}, "core's_part_of_a_in_HSE06_MHz": -0.92, "axial_b_MHz": {"HSE06": 1.4, "DD-PBE0": 1.36, "r²SCAN": 1.4, "PBEsol": 1.23, "PBEsol on the mesh": 1.47}, "principal_values_in_HSE06_MHz": [26.0, 21.8, 21.8], "axis_of_b_in_HSE06": "0.00 0.06 1.00"}, {"nucleus": "²⁹Si", "count": 1, "place_Å": "0.00 3.59 4.49", "from_the_nearest_atom_with_the_most_spin_Å": 2.65, "neighbours": "4 C at 1.89 to 1.90 Å", "spin_on_each_atom": {"HSE06": 0.054, "DD-PBE0": 0.052, "r²SCAN": 0.052, "PBEsol": 0.046, "PBEsol on the mesh": 0.046}, "spin_in_its_sphere_in_HSE06": {"p": 0.001, "d": 0.014}, "isotropic_a_MHz": {"HSE06": 0.06, "DD-PBE0": 0.26, "r²SCAN": 2.63, "PBEsol": -0.88, "PBEsol on the mesh": -2.84}, "axial_b_MHz": {"HSE06": -1.42, "DD-PBE0": -1.45, "r²SCAN": -1.31, "PBEsol": -1.47, "PBEsol on the mesh": -1.35}, "principal_values_in_HSE06_MHz": [-2.79, 1.49, 1.46], "axis_of_b_in_HSE06": "0.00 -0.10 0.99"}], "agreement_between_methods": {"about": "Each is against HSE06. The overlap is 1 − Σ|s − s′|/Σ(|s| + |s′|) over all atoms, and is 1 where their spins are the same. The counts and the mean are over the shells above that have a principal value of 5 MHz or more in HSE06, and the mean is of the changes' sizes, in the principal value whose axis lies nearest to that of HSE06's largest.", "DD-PBE0": {"overlap_of_the_atoms'_spins": 0.97, "shells_with_the_same_sign_of_a": "7 of 7", "same_strongest_shell": true, "mean_change_in_the_largest_principal_value_percent": 5}, "r²SCAN": {"overlap_of_the_atoms'_spins": 0.99, "shells_with_the_same_sign_of_a": "7 of 7", "same_strongest_shell": true, "mean_change_in_the_largest_principal_value_percent": 6}, "PBEsol": {"overlap_of_the_atoms'_spins": 0.89, "shells_with_the_same_sign_of_a": "7 of 7", "same_strongest_shell": true, "mean_change_in_the_largest_principal_value_percent": 16}}, "host_crystal": {"space_group": "P6_3mc", "primitive_cell_Å": ["3.0779 0.0000 0.0000", "-1.5390 2.6655 0.0000", "0.0000 0.0000 10.0772"], "supercell_matrix": [[0, 4, 0], [2, -1, -1], [-5, -2, 0]], "nearest_image_Å": 12.3}, "run_times": ["a rough start in PBEsol or PBEsol+U, an HSE06 relaxation, and the couplings in HSE06 and then in the three other methods, and in PBEsol on a mesh, in VASP (160 atoms): 4,132 s on 16 vCPUs (AMD EPYC)."]}